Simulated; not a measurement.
{"material": "amorphous SiO₂/largely crystalline HfO₂ with an oxide layer of 50% Ge and 50% Ti", "family": "dipole layers between amorphous silica and largely crystalline hafnia", "design": {"dopant": "Ge", "codopant": "Ti", "share": 50}, "added_cations_1e14_per_cm2": {"Ge": 3.63, "Ti": 3.63}, "method": "Learned potentials made this structure. NEP89 quenched the two films, and PET-MAD relaxed them, and then, with every mass set to 25 u, melted the middle of the stack at 5000 K, held it at 3200 K for 4.5 ps, cooled it to 1400 K in 9 ps and then to 100 K, and relaxed it. r²SCAN at 500 eV (PAW, Γ point, dipole correction) then relaxed it for up to 12 steps, towards 0.12 eV/Å. Atoms tagged 0 stayed where the potentials put them, and those tagged 2 moved as one body. The undoped stacks' and crystalline oxides' values were calculated beforehand in the DFT code, with the same PAW files. A threshold shift is the vacuum step of a blank, which is the same stack with a layer of HfO₂, less this stack's.", "check_against_measurements": "This method missed its check: for six elements, differences between mean shifts were 0.32 V off, where 0.25 was allowed and predicting no change gives 0.44. That supports a large change's direction, and not its size. The other quantities are unchecked. No measured shift was compared for Ge. Measured with Ti alone, in other stacks: about +0.25 V for 1 nm of its oxide (Maeng et al., Applied Physics Letters 96, 082905, 2010).", "limits": "There is no silicon channel, gate metal or fixed charge, and the layer was put at the interface by hand. The potentials have no explicit long-range electrostatics. PET-MAD's energies favour large dipoles more than r²SCAN's do, so it probably exaggerates differences between layers. The slab's free faces can set its gap. The melt's height is fixed by an assumed volume for each oxide, which the added thickness mostly repeats.", "note": "This is one small glass. Its step scatters from glass to glass by 0.6 to 1.2 V, depending on the layer, so only the mean of many is a prediction. A state's shares are as the DFT code divides it among the atoms, and another division would give other shares.", "zero_of_the_shifts": "The blank only adds HfO₂ to HfO₂, which should shift nothing, yet its vacuum step lies 0.26 ± 0.05 V from that of the stack with no layer, for an unknown cause. So the zero of these shifts is unsure by about that much, and those from the blank were mostly more negative than the measured ones. This layer's mean shift is negative from the blank and positive from the stack with no layer, so the calculation doesn't show which way it moves a threshold.", "threshold_shift_of_all_cells_V": {"mean": -0.12, "standard_error": 0.07, "cells": 124, "mean_from_the_stack_with_no_layer": 0.134}, "r2SCAN": {"vacuum_step_hafnia_less_silica_eV": -2.121, "slab_gap_eV": 3.764, "highest_filled_state_shares": {"Si": 0.01, "O": 0.95, "Hf": 0.0, "Ge": 0.01, "Ti": 0.03}, "lowest_empty_state_shares": {"Si": 0.01, "O": 0.21, "Hf": 0.03, "Ge": 0.0, "Ti": 0.75}, "threshold_shift_V": 0.269, "largest_force_left_eV_per_angstrom": 0.061, "dopants": {"Ge": {"effective_coordination_number": 3.94, "oxygen_bond_angstrom": 1.761, "share_of_its_oxygens_on_Si": 0.2, "share_of_its_oxygens_on_Hf": 0.67}, "Ti": {"effective_coordination_number": 3.95, "oxygen_bond_angstrom": 1.826, "share_of_its_oxygens_on_Si": 0.57, "share_of_its_oxygens_on_Hf": 0.29}}, "Si_O_Si_bridges": 40, "oxygens_on_one_Si": 16, "O_O_bonds": 0}, "structure_from_the_learned_potentials": {"cell_angstrom": [10.5, 10.5, 29.0], "elements": "Si Si Si O O O O O Si O O O O O O O O O Si O Si O O O Si O O O O O Si O Si O O Si Si O Si Si Si O O O Si O O O Si O O Si O Si Si O O O O O O O O Si O O O Si Si O Si Si Hf O O Hf Hf O Hf O O O O O O Hf O Hf O Hf Hf O O Hf Hf O O O O Hf O O Hf O O O O Hf Hf Hf O Hf O O O O O Hf O O O O O Hf O Hf Hf O Hf O O O Hf O Hf O O O O O Hf O O O Ge O Ti O O Ti O O O Ge O O O Ti O Ge O O O Ge Ti O O O", "tags": "101000110010010110110100101010110101100011110110011011010001100101011000122122212221121222221212122211121121112211112121112121221111222221211121111111111111111111111111", "positions_angstrom": [[4.972, 6.287, 13.777], [5.356, 6.507, 5.876], [5.6, 1.472, 9.137], [4.18, 5.397, 5.715], [1.628, 4.806, 5.643], [1.114, 8.47, 7.81], [6.275, 0.054, 9.457], [2.732, 3.298, 12.282], [8.049, 5.33, 6.087], [6.78, 2.412, 8.54], [7.44, 8.94, 11.642], [6.089, 2.103, 6.024], [2.906, 4.525, 7.939], [3.292, 3.501, 14.942], [0.042, 10.028, 6.011], [4.633, 9.968, 11.969], [6.226, 3.96, 11.562], [6.75, 5.894, 5.282], [3.42, 5.475, 9.129], [2.404, 8.884, 13.677], [1.043, 8.726, 6.217], [5.585, 5.034, 14.601], [2.514, 9.02, 5.658], [9.442, 9.755, 8.344], [0.463, 1.074, 9.595], [4.476, 9.098, 7.562], [4.996, 2.367, 13.222], [7.927, 3.803, 6.596], [2.747, 1.165, 13.779], [8.487, 1.21, 6.793], [9.44, 4.613, 11.284], [9.489, 0.772, 12.82], [0.017, 8.71, 8.967], [8.729, 3.319, 11.941], [3.513, 2.834, 6.002], [2.277, 7.653, 14.7], [8.741, 1.702, 11.722], [0.571, 7.324, 5.557], [4.574, 1.642, 6.375], [4.758, 7.742, 8.396], [5.82, 2.444, 11.806], [9.525, 1.448, 10.309], [7.111, 1.434, 11.784], [4.926, 2.041, 10.5], [0.358, 5.767, 5.996], [1.584, 2.143, 10.159], [0.748, 9.939, 9.916], [5.62, 6.753, 7.458], [9.351, 6.058, 8.522], [2.512, 4.874, 10.296], [9.044, 4.995, 9.74], [4.083, 9.208, 5.981], [4.952, 5.305, 9.682], [1.854, 3.555, 10.966], [9.804, 0.37, 7.215], [9.778, 7.375, 9.42], [4.896, 7.964, 5.256], [0.142, 5.61, 7.617], [4.504, 1.344, 7.98], [7.589, 10.463, 14.657], [0.463, 4.187, 11.386], [0.369, 1.413, 7.92], [4.37, 0.25, 5.557], [5.689, 5.417, 11.13], [9.456, 5.36, 5.261], [4.591, 5.889, 12.246], [3.315, 7.041, 8.562], [3.386, 2.621, 13.57], [3.572, 2.846, 18.258], [8.207, 6.273, 7.408], [3.06, 4.377, 6.316], [7.349, 2.369, 7.004], [6.508, 7.851, 18.401], [9.95, 5.123, 23.687], [6.453, 7.93, 23.743], [8.06, 10.389, 19.626], [1.204, 9.081, 23.312], [9.952, 10.372, 23.688], [8.201, 3.83, 23.316], [4.677, 6.817, 18.195], [1.202, 7.611, 21.921], [1.2, 5.086, 21.729], [2.951, 5.123, 23.683], [4.729, 9.84, 14.914], [9.072, 8.34, 13.514], [2.952, 1.247, 22.213], [9.366, 5.884, 12.374], [8.204, 9.08, 23.316], [6.449, 2.68, 23.744], [6.451, 1.244, 22.218], [1.201, 3.831, 23.311], [8.199, 2.359, 21.93], [7.693, 0.725, 17.714], [2.953, 6.497, 22.213], [4.755, 5.214, 19.507], [4.71, 10.336, 21.73], [6.318, 3.906, 19.495], [2.953, 7.933, 23.738], [4.707, 5.087, 21.731], [4.702, 3.83, 23.314], [8.604, 3.036, 18.776], [0.628, 3.077, 19.408], [1.323, 10.367, 19.632], [8.202, 7.61, 21.927], [7.787, 6.109, 17.873], [3.238, 3.75, 19.592], [8.201, 5.083, 21.733], [1.582, 4.016, 16.143], [2.684, 7.516, 18.152], [10.126, 9.146, 17.146], [4.704, 7.611, 21.925], [9.95, 1.244, 22.216], [5.412, 9.525, 17.771], [5.702, 1.789, 16.127], [6.517, 6.355, 20.058], [2.861, 6.299, 20.01], [8.201, 10.334, 21.734], [4.747, 10.4, 19.57], [6.451, 5.121, 23.69], [9.911, 0.655, 20.173], [2.342, 2.515, 17.323], [0.308, 0.636, 17.936], [1.2, 10.336, 21.729], [6.659, 2.404, 18.059], [9.955, 7.932, 23.739], [6.249, 10.321, 16.029], [4.705, 9.081, 23.314], [1.2, 2.36, 21.922], [8.119, 4.968, 19.541], [6.432, 9.101, 19.988], [6.517, 1.169, 20.063], [9.97, 5.789, 19.949], [6.453, 6.494, 22.217], [4.702, 2.361, 21.924], [9.951, 6.495, 22.215], [6.452, 10.371, 23.692], [2.953, 10.373, 23.682], [2.902, 0.979, 20.113], [2.95, 2.683, 23.737], [4.667, 1.668, 18.474], [1.281, 4.883, 19.622], [1.762, 5.483, 17.661], [9.952, 2.682, 23.741], [0.902, 8.601, 18.649], [8.287, 6.766, 16.267], [7.069, 8.056, 16.358], [5.932, 9.45, 10.828], [2.24, 8.064, 16.289], [7.018, 6.317, 11.253], [5.432, 3.655, 15.773], [0.917, 6.936, 14.243], [9.906, 7.296, 16.566], [5.378, 8.038, 9.835], [10.179, 2.317, 18.16], [10.366, 3.192, 16.685], [6.174, 7.392, 13.648], [6.933, 3.866, 16.66], [3.682, 10.125, 13.522], [3.184, 9.121, 19.287], [10.143, 5.787, 14.017], [0.522, 4.379, 14.483], [3.614, 6.725, 14.551], [4.502, 4.024, 17.499], [9.136, 10.02, 14.017], [7.689, 7.436, 12.607], [10.209, 10.024, 15.389], [8.513, 5.878, 14.778], [8.556, 8.843, 18.444]]}, "structure_after_r2SCAN": {"cell_angstrom": [10.5, 10.5, 29.0], "elements": "Si Si Si O O O O O Si O O O O O O O O O Si O Si O O O Si O O O O O Si O Si O O Si Si O Si Si Si O O O Si O O O Si O O Si O Si Si O O O O O O O O Si O O O Si Si O Si Si Hf O O Hf Hf O Hf O O O O O O Hf O Hf O Hf Hf O O Hf Hf O O O O Hf O O Hf O O O O Hf Hf Hf O Hf O O O O O Hf O O O O O Hf O Hf Hf O Hf O O O Hf O Hf O O O O O Hf O O O Ge O Ti O O Ti O O O Ge O O O Ti O Ge O O O Ge Ti O O O", "tags": "101000110010010110110100101010110101100011110110011011010001100101011000122122212221121222221212122211121121112211112121112121221111222221211121111111111111111111111111", "positions_angstrom": [[4.984, 6.289, 13.758], [5.356, 6.507, 5.876], [5.625, 1.428, 9.11], [4.18, 5.397, 5.715], [1.628, 4.806, 5.643], [1.114, 8.47, 7.81], [6.314, 0.004, 9.383], [2.897, 3.336, 12.124], [8.049, 5.33, 6.087], [6.78, 2.412, 8.54], [7.51, 8.856, 11.529], [6.089, 2.103, 6.024], [2.906, 4.525, 7.939], [3.3, 3.448, 14.812], [0.042, 10.028, 6.011], [4.681, 9.931, 11.938], [6.188, 3.895, 11.564], [6.75, 5.894, 5.282], [3.355, 5.489, 9.13], [2.365, 8.899, 13.605], [1.043, 8.726, 6.217], [5.564, 5.045, 14.619], [2.514, 9.02, 5.658], [9.442, 9.755, 8.344], [0.493, 1.065, 9.576], [4.476, 9.098, 7.562], [5.038, 2.279, 13.211], [7.927, 3.803, 6.596], [2.702, 1.169, 13.593], [8.487, 1.21, 6.793], [9.467, 4.525, 11.242], [9.509, 0.71, 12.776], [0.017, 8.71, 8.967], [8.684, 3.276, 11.912], [3.513, 2.834, 6.002], [2.247, 7.629, 14.577], [8.762, 1.658, 11.692], [0.571, 7.324, 5.557], [4.574, 1.642, 6.375], [4.758, 7.742, 8.396], [5.845, 2.362, 11.776], [9.558, 1.447, 10.287], [7.135, 1.357, 11.746], [4.946, 1.946, 10.488], [0.358, 5.767, 5.996], [1.635, 2.126, 10.111], [0.762, 9.931, 9.908], [5.62, 6.753, 7.458], [9.351, 6.058, 8.522], [2.329, 4.955, 10.241], [9.109, 4.936, 9.703], [4.083, 9.208, 5.981], [4.861, 5.229, 9.708], [1.864, 3.548, 10.908], [9.804, 0.37, 7.215], [9.766, 7.377, 9.419], [4.896, 7.964, 5.256], [0.142, 5.61, 7.617], [4.504, 1.344, 7.98], [7.544, 10.284, 14.457], [0.454, 4.0, 11.473], [0.369, 1.413, 7.92], [4.37, 0.25, 5.557], [5.643, 5.343, 11.124], [9.456, 5.36, 5.261], [4.568, 5.84, 12.253], [3.315, 7.041, 8.562], [3.414, 2.593, 13.439], [3.65, 2.628, 18.086], [8.207, 6.273, 7.408], [3.06, 4.377, 6.316], [7.349, 2.369, 7.004], [6.569, 7.629, 18.228], [10.039, 4.87, 23.505], [6.542, 7.677, 23.56], [8.171, 10.145, 19.41], [1.293, 8.828, 23.129], [10.041, 10.12, 23.506], [8.29, 3.578, 23.134], [4.747, 6.592, 18.025], [1.291, 7.358, 21.739], [1.289, 4.834, 21.547], [3.04, 4.87, 23.501], [4.648, 9.802, 14.869], [9.122, 8.214, 13.4], [3.041, 0.994, 22.031], [9.404, 5.843, 12.249], [8.293, 8.827, 23.134], [6.538, 2.428, 23.561], [6.54, 0.991, 22.036], [1.29, 3.578, 23.129], [8.288, 2.107, 21.747], [7.701, 0.495, 17.537], [3.042, 6.244, 22.031], [4.848, 4.98, 19.321], [4.799, 10.084, 21.548], [6.42, 3.686, 19.336], [3.042, 7.68, 23.556], [4.796, 4.834, 21.549], [4.791, 3.578, 23.131], [8.696, 2.807, 18.586], [0.713, 2.851, 19.211], [1.421, 10.095, 19.468], [8.292, 7.357, 21.745], [7.852, 5.905, 17.702], [3.313, 3.531, 19.424], [8.29, 4.831, 21.551], [1.588, 3.823, 15.996], [2.757, 7.295, 18.015], [10.364, 8.813, 16.93], [4.793, 7.358, 21.743], [10.039, 0.992, 22.034], [5.455, 9.297, 17.615], [5.767, 1.636, 16.003], [6.601, 6.125, 19.879], [2.938, 6.081, 19.827], [8.29, 10.082, 21.551], [4.843, 10.189, 19.394], [6.54, 4.868, 23.508], [9.998, 0.457, 19.98], [2.437, 2.316, 17.139], [0.451, 0.348, 17.774], [1.289, 10.083, 21.547], [6.73, 2.204, 17.889], [10.044, 7.68, 23.557], [6.273, 10.15, 15.889], [4.794, 8.828, 23.132], [1.289, 2.107, 21.74], [8.211, 4.739, 19.359], [6.55, 8.873, 19.8], [6.611, 0.929, 19.889], [10.052, 5.548, 19.776], [6.542, 6.242, 22.035], [4.791, 2.109, 21.742], [10.04, 6.243, 22.033], [6.541, 10.118, 23.51], [3.042, 10.121, 23.5], [2.989, 0.734, 19.939], [3.039, 2.43, 23.555], [4.746, 1.455, 18.322], [1.362, 4.644, 19.453], [1.81, 5.277, 17.5], [10.041, 2.43, 23.558], [0.991, 8.283, 18.602], [8.272, 6.564, 16.081], [7.082, 7.86, 16.203], [5.981, 9.426, 10.784], [2.012, 7.988, 16.188], [6.985, 6.231, 11.176], [5.54, 3.515, 15.612], [0.997, 6.86, 13.939], [9.935, 7.014, 16.282], [5.373, 8.007, 9.844], [10.276, 2.033, 17.993], [10.428, 2.872, 16.495], [6.196, 7.366, 13.555], [7.04, 3.696, 16.479], [3.662, 10.118, 13.437], [3.281, 8.892, 19.116], [10.152, 5.772, 13.902], [0.5, 4.371, 14.44], [3.657, 6.802, 14.553], [4.628, 3.806, 17.376], [9.135, 9.897, 13.898], [7.706, 7.346, 12.493], [10.169, 9.873, 15.295], [8.465, 5.737, 14.56], [8.717, 8.64, 18.21]]}, "run_times": ["melt and quench of 2 cells with the learned potential PET-MAD, 64 runs (168 atoms): 2,103 to 5,665 s each on 4 vCPUs (AMD EPYC, Intel Xeon).", "r²SCAN relaxation, 126 runs (168 atoms): 106 to 608 s each on 16 vCPUs (AMD EPYC, Intel Xeon).", "HSE06 single point, 4 runs (168 atoms): 455 to 755 s each on 16 vCPUs (AMD EPYC)."]}